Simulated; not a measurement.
{"formula": "NaV3Br8", "space_group": "R-3m", "property": "one free layer's structure and bands, and the energy to peel it off the crystal", "method": {"name": "r²SCAN+U+rVV10 (U = 1 eV on V)", "program": "dft", "known_error": "Layers with moments or a Hubbard U are all but untested against measurement, and in our tests of r²SCAN+rVV10 on others its exfoliation energies lay within the wide scatter of measurements for three crystals and 35% under the one measurement for a fourth, and of gapless layers only graphene has been compared, whose work function it put 0.3 eV too low."}, "notes": ["The layer's gap and levels depend on the Hubbard U, and on the program: in our tests on three such layers, two programs' gaps differed by 0.03 to 0.5 eV.", "The layer's values leave out spin–orbit coupling.", "The free layer keeps the order of spins that it has within the crystal, and no other was tried.", "The shortest contact between the crystal's layers is Br–Br.", "The layer was relaxed with about 14 Å of vacuum between its images, keeping its symmetry, and wasn't tested for distortions or unstable vibrations. Its cell is converged to about 0.3% by its stress, with any steps made between relaxations in fixed cells.", "The space group and the ground state are the bulk crystal's, as are the sizes of the errors in the later notes, though their warnings about the method hold for the layer too.", "The remaining notes are on the crystal's structure and ground state.", "r²SCAN+U+rVV10 can choose the wrong magnetic order, or give one to a crystal that really has none."], "caution": "The crystal's structure or ground state is in some doubt; see the notes after the results.", "structure": {"free_layer": {"layer_group_in_its_standard_setting": "p-3m1", "cell": {"a": 7.707, "b": 7.708, "gamma": 120.0}, "columns": ["element", "x", "y", "height_Å", "moment_within_its_sphere_μB"], "atoms": [["Na", 0.0, 0.0, 0.0, 0.0], ["V", 0.0, 0.5, 0.0, 2.38], ["V", 0.5, 0.0, 0.0, 2.38], ["V", 0.5, 0.5, 0.0, 2.38], ["Br", 0.6667, 0.3333, -1.482, -0.02], ["Br", 0.178, 0.356, -1.467, -0.03], ["Br", 0.178, 0.822, -1.467, -0.03], ["Br", 0.644, 0.822, -1.467, -0.03], ["Br", 0.356, 0.178, 1.467, -0.03], ["Br", 0.822, 0.178, 1.467, -0.03], ["Br", 0.822, 0.644, 1.467, -0.03], ["Br", 0.3333, 0.6666, 1.482, -0.02]], "relaxed_in": "r²SCAN+U+rVV10 (U = 1 eV on V)"}, "bulk_crystal": {"cell": {"a": 7.708, "c": 18.429}, "sites": [["Na", "3a", 0, 0, 0], ["V", "9e", 0.5, 0, 0], ["Br", "6c", 0, 0, 0.2528], ["Br", "18h", 0.1554, 0.8446, 0.5872]], "relaxed_in": "r²SCAN+U+rVV10 (U = 1 eV on V)", "starting_structure": "a guess, made by putting other elements into another crystal's structure, and relaxing or resizing it with learned potentials"}}, "values": {"exfoliation_energy_meV_per_Å2": 12.7, "exfoliation_energy_meV_per_atom": 55, "layer_band_gap_eV": 0.0, "layer_gap_of_one_spin_eV": 4.61, "layer_work_function_eV": 6.02, "layer_magnetic_order": "ferromagnetic", "layer_net_moment_μB_per_formula_unit": 8.0, "layer_thickness_between_outermost_nuclei_Å": 2.96, "layer_strain_when_freed_percent": 0.0, "layer_spacing_in_the_crystal_Å": 6.14, "shortest_contact_between_layers_Å": 3.83}, "ground_state": {"method": "r²SCAN+U+rVV10", "program": "dft", "energy_above_hull_meV_per_atom": 21, "magnetic_order": "ferromagnetic"}, "notes_on_the_results": {"notes": ["The layer's bands touch or nearly do, so in this method any gap is under 0.05 eV.", "Those are one spin's bands, and the other spin has a gap.", "Its electrons with a Hubbard U keep the orbitals that they fill in the crystal.", "The remaining notes are on the crystal's structure and ground state.", "The crystal's relaxation began in space group C2/m with 12 atoms in the primitive cell, and ended within 0.03 Å of the higher symmetry of space group R-3m.", "The ground state's Fermi level lies about 0.2 eV below a gap of about 2.1 eV, with 1 hole between them for every 12 atoms.", "The crystal comes out as a metal with its U, which suits insulators: a U favours moments, and an order of charges or orbitals that would open a gap can be missed."]}, "run_times": {"this_property": ["r²SCAN+U+rVV10 single point, 8 runs (12 atoms, spin-polarised): from 26 s (64 k-points, cell with vacuum) to 3.2 min (704 k-points) on 16 vCPUs, summing to 15 min.", "r²SCAN+U+rVV10 relaxation in a fixed cell, 3 runs (12 atoms, 64 k-points, spin-polarised, cell with vacuum, 4 steps): 71 to 87 s each on 16 vCPUs (Intel Xeon), summing to 3.9 min.", "r²SCAN+U+rVV10 single point with band energies, 2 runs (12 atoms, 64 k-points, spin-polarised, cell with vacuum): 49 s (bands at 105 k-points) and 75 s (bands at 22 k-points) on 16 vCPUs.", "Together these used 5.5 vCPU-hours."]}}